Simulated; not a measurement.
{"property": "formation energy and charge levels of a defect in a 2D semiconductor or insulator", "host": "monolayer WS₂ (2H) under 2% biaxial compression", "formula": "WS2", "defect": "an adatom of Ni", "symbol": "Ni_ad", "series": ["Adatoms on monolayer WS₂ under 2% biaxial compression, with what is put in changing", "Ni_ad in monolayer WS₂, with the biaxial strain changing"], "method": "Plane-wave PAW DFT in our DFT code, on a free-standing monolayer that repeats only in its plane, with no symmetry and no vibrations. r²SCAN+rVV10 made 93 rough relaxations in a cell of 48 sites at one k-point, from different sites, remade bonds, random moves and net spins, and from the lowest neutral shapes among 120 relaxations in the learned potential PET-MAD and in another. r²SCAN+rVV10 relaxed the lowest few at each charge in the main cell of 108 sites at Γ, and HSE06, which has no dispersion here, relaxed the lowest few of those, and each charge's shape at the next. r²SCAN+rVV10 also tried HSE06's lowest. rev-vdW-DF2 relaxed only r²SCAN+rVV10's lowest, or failing that HSE06's. Each of these three functionals has its own lattice, which is strained and held. Forces were brought under 0.025 eV/Å. The charges from −2 to +2 were tried. The screened hybrid is a single point on HSE06's structure. It is r²SCAN with a share of exact exchange that follows the sheet's calculated screening, from 7% at short range to 100% at long range. Spin–orbit coupling is only in the values that name it, which are single points with any moment along the normal. Each listed charge's lowest state in the main cell was tested by our DFT code's search for lower electronic states. A charged cell is corrected to a lone defect by our own form of the dielectric-slab correction (after Komsa and others, Phys. Rev. X 4, 031044), with r²SCAN+rVV10's static polarisabilities and the far atoms' potentials.", "lab_check_and_known_error": "This kind missed its lab check for levels, sites and ionisation energies, and passed it for the type of doping. The levels were measured by tunnelling in Mo and W dichalcogenides on substrates, while these sheets are free, and are themselves uncertain by 0.1 to 0.35 eV. With spin–orbit shifts added, HSE06's one-electron levels missed 21 measured depths by 0.30 eV on average (14% of the gap, against a mark of 10%), mostly by being shallower, and ordered 87% of clearly different pairs rightly. Its charge transition levels missed 12 by 0.29 eV (15%), the screened hybrid's by 0.27 (14%), and both ordered only 55% rightly. HSE06 had the measured type of doping in 24 of 26 cases, and the site, shape or spin in 10 of 14, some of them measured on thicker crystals, and two hosts' ionisation energies missed by 3% on average. Before doubtful measurements were set aside those were 25 of 29, 10 of 15 and, for three hosts, 6%. No formation energy was checked against a measurement. In r²SCAN+rVV10, and mostly in Mo and W dichalcogenides, a cell about twice as large moved formation energies and levels by 0.02 eV on average (under 1% of the mean energy or gap), though a shallow carrier's can move by 0.2. In that functional VASP repeated 49 formation energies to 0.02 eV on average (0.7% of their mean size), and 99 levels to under 0.01 eV (0.3% of the gap). In 59 cases from across this kind, a search with three times the starts found an HSE06 state that was over 0.1 eV lower (4% of a typical gap) at 10 of 195 charges, by up to 0.85 eV, though at none in a Mo or W dichalcogenide.", "definitions": "A defect counts as named while its guests stay near their sites and no other atom leaves its own by most of a bond. Other defects of the same atoms, such as swaps, weren't searched in full. Charge transition levels are thermodynamic, between the lowest shapes and spins found at each charge, and include the weakly screened energy of charging a sheet in vacuum. Of the band gaps, only the screened hybrid's and G₀W₀'s have that energy too, so a level just beyond another method's edge (a negative depth) can be inside a free sheet's gap. The screened hybrid's depths can be a few tenths of an eV too large, as its gap is mostly wider than G₀W₀'s and lacks spin–orbit coupling. A substrate or a dielectric would narrow the gap, and make donors and acceptors shallower. A carrier spreads over the cell if its mean weight on the outer half of the atoms is over 60% of that on all. A charge that is only such a carrier isn't counted, and a method that doesn't hold a charge has no value for its levels. A defect that is positive at mid-gap acts as a donor, and one that is negative as an acceptor, while a neutral one may still be a deep trap. There two charges are given where a level lies within 0.1 eV, and a neutral defect's spread carrier counts as given up. The screening length is 2π times the in-plane polarisability. One-electron levels are Kohn–Sham eigenvalues above that method's valence band, aligned by the far atoms with no charge correction. They're among the ten bands on either side of the last filled one, less those that spread over the cell. Without spin or spin–orbit coupling each holds two electrons. HSE06's solid reservoirs have r²SCAN+rVV10's cells, which are scaled to its own minimum unless they hold layers, chains or molecules. In a limit that is rich in one of the host's elements, the monolayer sets the other's, and no further compound is considered. A method in which the monolayer is unstable against its elements has no such limits. Heights count from the bent sheet, and nearest atoms are in Å from the defect's middle, with z along the normal. Moments are Hirshfeld's. A small v is a vacancy.", "notes": ["The functionals differ over magnetic metals, and HSE06 suits them least, so formation energies from metallic Ni are less sure, though the levels don't rest on that. In HSE06, r²SCAN+rVV10 and rev-vdW-DF2 that metal has 0.9, 0.7 and 0.6 μB, and a cohesion of 3.4, 4.8 and 4.9 eV an atom.", "At the charge +2, HSE06 didn't hold a further hole at the defect.", "At the charge -2, HSE06 didn't hold a further electron at the defect.", "In the screened hybrid the charge -1 is stable over less than 0.15 eV, which is within the method's error."], "host_values": {"lattice_constants_Å": {"HSE06": [3.096], "r²SCAN+rVV10": [3.107], "rev-vdW-DF2": [3.11]}, "bonds_in_HSE06_Å": {"W–S": [2.39]}, "band_gap_eV": {"HSE06": 2.55, "screened hybrid": 3.12, "r²SCAN+rVV10": 2.11, "rev-vdW-DF2": 1.87, "r²SCAN+rVV10 with spin–orbit coupling": 1.76}, "valence_band_from_the_vacuum_eV": {"HSE06": -6.03, "screened hybrid": -6.36, "r²SCAN+rVV10": -5.87, "rev-vdW-DF2": -5.84, "r²SCAN+rVV10 with spin–orbit coupling": -5.65}, "static_screening_length_in_r²SCAN+rVV10_Å": 36.9, "formation_energy_eV_per_formula_unit": {"HSE06": -2.7, "r²SCAN+rVV10": -2.5, "rev-vdW-DF2": -2.45}}, "formation_energy_when_neutral_eV": {"from fcc Ni": {"HSE06": 1.79, "r²SCAN+rVV10": 1.93, "rev-vdW-DF2": 1.78}}, "energy_released_as_the_free_neutral_atom_joins_the_sheet_eV": {"HSE06": 1.58, "r²SCAN+rVV10": 2.92, "rev-vdW-DF2": 3.1}, "charge_with_the_Fermi_level_at_mid_gap": {"HSE06": "0", "screened hybrid": "0", "r²SCAN+rVV10": "0", "rev-vdW-DF2": "0"}, "charges_stable_within_the_gap": {"HSE06": [1, 0], "screened hybrid": [1, 0, -1]}, "charge_transition_levels": [{"transition": "(+1/0)", "from_the_vacuum_eV": {"HSE06": -5.24, "screened hybrid": -5.75, "r²SCAN+rVV10": -5.93, "rev-vdW-DF2": -6.12, "r²SCAN+rVV10 with spin–orbit coupling": -5.92}, "above_the_valence_band_eV": {"HSE06": 0.79, "screened hybrid": 0.61, "r²SCAN+rVV10": -0.07, "rev-vdW-DF2": -0.28, "r²SCAN+rVV10 with spin–orbit coupling": -0.27}, "below_the_conduction_band_eV": {"HSE06": 1.76, "screened hybrid": 2.51, "r²SCAN+rVV10": 2.17, "rev-vdW-DF2": 2.15, "r²SCAN+rVV10 with spin–orbit coupling": 2.03}}, {"transition": "(0/-1)", "from_the_vacuum_eV": {"HSE06": -3.24, "screened hybrid": -3.35, "r²SCAN+rVV10": -3.48, "rev-vdW-DF2": -3.69}, "above_the_valence_band_eV": {"HSE06": 2.8, "screened hybrid": 3.01, "r²SCAN+rVV10": 2.39, "rev-vdW-DF2": 2.16}, "below_the_conduction_band_eV": {"HSE06": -0.25, "screened hybrid": 0.12, "r²SCAN+rVV10": -0.28, "rev-vdW-DF2": -0.28}}], "agreement_of_the_methods": "HSE06, r²SCAN+rVV10 and rev-vdW-DF2 agree on the sign of the formation energy from the elements, and span 0.15 eV, or 8% of the largest. HSE06, screened hybrid, r²SCAN+rVV10 and rev-vdW-DF2 agree on its charge at mid-gap. From the vacuum, the 4 functionals' (+1/0) levels span 0.88 eV, or 34% of HSE06's gap. From the vacuum, the 4 functionals' (0/-1) levels span 0.45 eV, or 18% of HSE06's gap.", "states": [{"charge": 1, "method": "HSE06", "net_spin_μB": 1, "structure": "One Ni lies 1.28 Å beyond the sheet's outer plane of atoms, in line with a site of W along the normal, with 3 S at 2.24 (×2) and 2.26 Å and 1 W at 2.85 Å.", "largest_moments_μB": ["Ni 0.94"], "Bader_charges_e": ["Ni +0.64"], "one_electron_levels_in_the_gap_eV": {"HSE06": ["2.05: up, empty, 36% on S, 35% on W, 28% on Ni", "2.08: down, empty, 38% on Ni, 31% on W, 30% on S", "2.13: down, empty, 38% on S, 37% on W, 25% on Ni"], "r²SCAN+rVV10 with spin–orbit coupling": ["0.23: empty", "1.42: empty", "1.50: empty"]}, "charge_correction_eV": 0.92, "nearest_atoms": ["Ni 0.00 0.00 2.90", "S 1.62 -0.89 1.63", "S -1.62 -0.89 1.63", "S 0.00 1.88 1.64", "W 0.00 0.03 0.05"]}, {"charge": 0, "method": "HSE06", "net_spin_μB": 0, "structure": "One Ni lies 0.99 Å beyond the sheet's outer plane of atoms, in line with a site of W along the normal, with 3 S at 2.10 Å and 1 W at 2.56 Å.", "Bader_charges_e": ["Ni +0.29"], "one_electron_levels_in_the_gap_eV": {"HSE06": ["0.03: filled, 39% on Ni, 30% on S, 30% on W", "0.08 (×2): filled, 43% on W, 32% on Ni, 25% on S"], "r²SCAN+rVV10 with spin–orbit coupling": ["0.01 (×2): filled", "0.07 (×2): filled"]}, "nearest_atoms": ["Ni 0.00 0.00 2.61", "S 0.00 1.87 1.65", "S 1.62 -0.93 1.65", "S -1.62 -0.93 1.65", "W 0.00 0.00 0.05"], "next_states_found": [{"higher_by_eV": {"HSE06": 0.73}, "net_spin_μB": 2, "structure": "One Ni lies 1.41 Å beyond the sheet's outer plane of atoms, in line with a site of W along the normal, with 3 S at 2.28 (×2) and 2.31 Å and 1 W at 2.98 Å."}]}, {"charge": -1, "method": "HSE06", "net_spin_μB": 1, "structure": "One Ni lies 1.02 Å beyond the sheet's outer plane of atoms, in line with a site of W along the normal, with 3 S at 2.09 Å and 1 W at 2.59 Å.", "largest_moments_μB": ["Ni 0.18", "W 0.07"], "Bader_charges_e": ["Ni +0.20"], "one_electron_levels_in_the_gap_eV": {"HSE06": ["0.21 (×2): up, filled, 48% on Ni, 28% on W, 24% on S", "2.29: up, filled, 45% on S, 42% on W, 14% on Ni", "0.23: down, filled, 45% on Ni, 29% on S, 26% on W", "0.27 (×2): down, filled, 51% on Ni, 26% on W, 23% on S"]}, "charge_correction_eV": 0.8, "nearest_atoms": ["Ni 0.00 0.00 2.64", "S 1.61 -0.93 1.67", "S -1.61 -0.93 1.67", "S 0.00 1.85 1.67", "W 0.00 0.00 0.04"]}], "lowest_neutral_shapes_of_the_search": [{"method": "r²SCAN+rVV10, roughly, in the small cell", "above_the_lowest_eV": 0.0, "net_spin_μB": 0, "structure": "One Ni lies 0.97 Å beyond the sheet's outer plane of atoms, in line with a site of W along the normal, with 3 S at 2.08 Å and 1 W at 2.55 Å."}, {"method": "r²SCAN+rVV10, roughly, in the small cell", "above_the_lowest_eV": 0.61, "net_spin_μB": 0, "structure": "One Ni lies 0.67 Å beyond the sheet's outer plane of atoms, in a hollow, with 3 S at 2.04 Å and 3 W at 2.86 Å."}, {"method": "r²SCAN+rVV10, roughly, in the small cell", "above_the_lowest_eV": 1.6, "net_spin_μB": 2, "structure": "One Ni lies 1.48 Å beyond the sheet's outer plane of atoms, in a hollow, with 3 S at 2.29 (×2) and 2.33 Å."}, {"method": "r²SCAN+rVV10, roughly, in the small cell", "above_the_lowest_eV": 1.72, "net_spin_μB": 0, "structure": "One Ni lies 1.92 Å beyond the sheet's outer plane of atoms, in line with a site of S along the normal, with 1 S at 1.93 Å."}], "run_times": ["r²SCAN+rVV10 single point in our DFT code (48 atoms): 15 s on 4 vCPUs (AMD EPYC).", "r²SCAN+rVV10 rough relaxations of the search, up to eight in turn, in our DFT code, 17 runs (49 atoms): 70 to 2,852 s each on 4 vCPUs (AMD EPYC 9755).", "relaxations with a learned potential, and not DFT (49 atoms): 6 s on one shared H100.", "relaxations with the learned potential PET-MAD, and not DFT (49 atoms): 90 s on 16 vCPUs (Intel Xeon).", "r²SCAN+rVV10 single point in our DFT code, 5 runs (108 to 109 atoms): 39 to 146 s each on 16 vCPUs (AMD EPYC 9755, Intel Xeon, Intel Xeon 6975P-C).", "r²SCAN+rVV10 relaxation in our DFT code, 6 runs (109 atoms): 67 to 220 s each on 16 vCPUs (AMD EPYC 9755).", "HSE06 single point in our DFT code (108 atoms): 9 s on one H200.", "HSE06 relaxation in our DFT code, 8 runs (109 atoms): 11 to 30 s each on one H100.", "HSE06 search for a lower electronic state in our DFT code, 3 runs (109 atoms): 39 to 59 s each on one H100.", "r²SCAN+rVV10 search for a lower electronic state in our DFT code, 3 runs (109 atoms): 194 to 420 s each on 16 vCPUs (Intel Xeon 6975P-C).", "screened hybrid single point in our DFT code (108 atoms): 482 s on 16 vCPUs (AMD EPYC).", "screened hybrid single point with a search for a lower electronic state in our DFT code, 3 runs (109 atoms): 33 to 111 s each on one H100.", "rev-vdW-DF2 single point in our DFT code (108 atoms): 51 s on 16 vCPUs (AMD EPYC 9755).", "rev-vdW-DF2 relaxation with a search for a lower electronic state in our DFT code, 3 runs (109 atoms): 67 to 260 s each on 16 vCPUs (AMD EPYC 9755, Intel Xeon 6975P-C).", "r²SCAN+rVV10 spin–orbit single point in our DFT code (108 atoms): 10 s on one H100.", "r²SCAN+rVV10 spin–orbit single point with a search for a lower electronic state in our DFT code, 3 runs (109 atoms): 17 to 36 s each on one H100."]}